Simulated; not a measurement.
{"formula": "Mg2Ag3Zn", "space_group": "Cmmm", "property": "orbital make-up of the electronic states", "method": {"name": "r²SCAN, with Löwdin's projections of the states", "program": "our DFT code", "known_error": "In our tests on 61 crystals, our DFT code and VASP agreed within 0.05 eV on a centre and 1 point on a share nine times in ten, but another choice of orbitals often changes a share by 10 to 60% of itself, and typically moves a centre by 0.1 eV, or by 0.3 for an early metal's d and 0.7 for a metal's p."}, "notes": ["Our DFT code projects the states on free atoms' orbitals, made orthogonal by Löwdin's method, and our own script averages over energy, so counts and shares are approximate.", "A shell's centre is the mean energy of the middle 80% of its filled states, over all its element's atoms, and its marks are the means around their 10% and 90% points. Its count includes its share of the bonds, so a formally empty shell has one too.", "In our tests against measurement (in arXiv:1505.05245 and arXiv:2007.11150), r²SCAN put the d states of Zn and Cd 1.6 to 3.2 eV too high.", "Energies are from the Fermi level, and states are counted down to −12 eV, or −17 for Zn 3d. A shell may have gaps between its marks, so its centre is a mean and needn't be a level. Weight in a distant band can pull a mark far out, and the centre too.", "Densities of states are of both spins, and are converged to about 5%, except beside narrow peaks and in dips. Those at the Fermi level are averaged over about 0.1 eV, so beside a steep edge they take in its tail."], "caution": "Some of these results are doubtful; see the notes after them.", "structure": {"cell": {"a": 4.609, "b": 13.832, "c": 6.441}, "sites": [["Mg", "2a", 0, 0, 0], ["Mg", "2d", 0, 0, 0.5], ["Mg", "4i", 0, 0.3351, 0], ["Ag", "4l", 0, 0.5, 0.2549], ["Ag", "8n", 0, 0.1732, 0.2663], ["Zn", "4j", 0, 0.34, 0.5]], "relaxed_in": "r²SCAN", "starting_structure": "a calculated one from the Alexandria database"}, "values": {"filled_shells": {"Ag 4d": {"electrons_per_atom": 9.9, "centre_eV": -5.39, "lower_mark_eV": -6.3, "upper_mark_eV": -4.6}, "Zn 3d": {"electrons_per_atom": 10.0, "centre_eV": -7.71, "lower_mark_eV": -7.8, "upper_mark_eV": -6.9}}, "states_at_the_fermi_level_per_eV_per_atom": 0.24, "mean_states_per_eV_per_atom_in_ranges_from_the_fermi_level": {"−1.5 to 0 eV": 0.29, "−0.3 to 0 eV": 0.25, "0 to 0.3 eV": 0.24, "0 to 1.5 eV": 0.22}, "shares_at_the_fermi_level_percent": {"Ag 4d": 5, "the rest": 94}, "states_at_the_fermi_level_per_eV_per_atom_of_its_element": {"Ag 4d": 0.026, "Zn 3d": 0.004}}, "ground_state": {"method": "r²SCAN", "program": "our DFT code", "energy_above_hull_meV_per_atom": 7, "magnetic_order": "none"}, "notes_on_the_results": {"notes": ["Within 1.5 eV of the Fermi level the density of states, per eV and atom and averaged over about 0.1 eV, is highest (0.31) at −1.15 eV. Within 1.5 eV of the Fermi level it is lowest (0.21) at +1.35 eV.", "The rest of the states lies in shells that aren't named, such as most elements' outer s, or in no orbital, as between the atoms. At the Fermi level it is so large that the named shells are a poor description. Most metals' empty p shells aren't projected on, so their neighbours' counts and shares take in part of that weight."]}, "run_times": {"this_property": ["Our DFT code, r²SCAN single point with density of states (12 atoms, 384 k-points, 2,250-point k-mesh for the density of states): 72 s on 16 vCPUs (Intel Xeon)."]}}